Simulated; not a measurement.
{"material": "amorphous SiO₂/largely crystalline HfO₂ with an oxide layer of 50% Bi and 50% La", "family": "dipole layers between amorphous silica and largely crystalline hafnia", "design": {"dopant": "La", "codopant": "Bi", "share": 50}, "added_cations_1e14_per_cm2": {"Bi": 3.63, "La": 3.63}, "method": "Learned potentials made this structure. NEP89 quenched the two films, and PET-MAD relaxed them, and then, with every mass set to 25 u, melted the middle of the stack at 5000 K, held it at 3200 K for 4.5 ps, cooled it to 1400 K in 9 ps and then to 100 K, and relaxed it. r²SCAN at 500 eV (PAW, Γ point, dipole correction) then relaxed it for up to 12 steps, towards 0.12 eV/Å. Atoms tagged 0 stayed where the potentials put them, and those tagged 2 moved as one body. The undoped stacks' and crystalline oxides' values were calculated beforehand in the DFT code, with the same PAW files. A threshold shift is the vacuum step of a blank, which is the same stack with a layer of HfO₂, less this stack's.", "check_against_measurements": "This method missed its check: for six elements, differences between mean shifts were 0.32 V off, where 0.25 was allowed and predicting no change gives 0.44. That supports a large change's direction, and not its size. The other quantities are unchecked. No measured shift was compared for Bi.", "limits": "There is no silicon channel, gate metal or fixed charge, and the layer was put at the interface by hand. The potentials have no explicit long-range electrostatics. PET-MAD's energies favour large dipoles more than r²SCAN's do, so it probably exaggerates differences between layers. The slab's free faces can set its gap. The melt's height is fixed by an assumed volume for each oxide, which the added thickness mostly repeats.", "note": "This is one small glass. Its step scatters from glass to glass by 0.6 to 1.2 V, depending on the layer, so only the mean of many is a prediction. A state's shares are as the DFT code divides it among the atoms, and another division would give other shares.", "zero_of_the_shifts": "The blank only adds HfO₂ to HfO₂, which should shift nothing, yet its vacuum step lies 0.26 ± 0.05 V from that of the stack with no layer, for an unknown cause. So the zero of these shifts is unsure by about that much, and those from the blank were mostly more negative than the measured ones.", "threshold_shift_of_all_cells_V": {"mean": -0.727, "standard_error": 0.077, "cells": 128, "mean_from_the_stack_with_no_layer": -0.463}, "r2SCAN": {"vacuum_step_hafnia_less_silica_eV": -0.804, "slab_gap_eV": 3.746, "highest_filled_state_shares": {"O": 0.94, "Si": 0.0, "Hf": 0.03, "Bi": 0.01, "La": 0.02}, "lowest_empty_state_shares": {"O": 0.45, "Si": 0.01, "Hf": 0.05, "Bi": 0.44, "La": 0.05}, "threshold_shift_V": -0.534, "largest_force_left_eV_per_angstrom": 0.083, "dopants": {"Bi": {"effective_coordination_number": 3.34, "oxygen_bond_angstrom": 2.134, "share_of_its_oxygens_on_Si": 0.29, "share_of_its_oxygens_on_Hf": 0.64}, "La": {"effective_coordination_number": 6.11, "oxygen_bond_angstrom": 2.463, "share_of_its_oxygens_on_Si": 0.39, "share_of_its_oxygens_on_Hf": 0.65}}, "Si_O_Si_bridges": 41, "oxygens_on_one_Si": 13, "O_O_bonds": 0}, "structure_from_the_learned_potentials": {"cell_angstrom": [10.5, 10.5, 30.0], "elements": "O Si O O O O Si O O O Si O O O Si O O Si O Si O Si O O O Si O Si Si O Si Si O O O O Si O O O O O Si O O O O O Si Si Si Si O O O O O O O O Si O O Si Si Si O O Si O Si O Hf O O O Hf Hf Hf O O O Hf Hf O O O Hf Hf O O Hf O O O O Hf O O Hf Hf Hf O O O O O O Hf O Hf O O O O O Hf O Hf Hf O Hf O Hf O O O O O O Hf O Hf O O O O O Hf Hf O O O O O Bi Bi O La O O O O O O O Bi Bi O La O La La O", "tags": "10101111011001011011101010001011110111000010000100101010010000010110110022222221112212211212111112211222112221112121212121212121221122121211121111111111111111111111", "positions_angstrom": [[7.101, 10.103, 14.097], [9.276, 6.598, 8.955], [1.36, 10.124, 10.388], [2.996, 5.014, 5.238], [8.594, 1.124, 11.165], [7.371, 9.441, 10.41], [8.723, 2.514, 14.968], [7.113, 2.071, 15.083], [1.563, 6.036, 6.969], [10.146, 4.791, 11.052], [0.618, 9.456, 11.663], [9.256, 2.443, 7.522], [2.486, 1.594, 8.962], [5.126, 1.26, 13.427], [8.118, 1.306, 7.411], [9.781, 8.74, 11.143], [8.458, 6.683, 10.413], [5.619, 5.34, 8.509], [3.481, 0.79, 11.346], [2.739, 0.328, 9.958], [9.254, 2.282, 13.424], [3.418, 9.474, 7.492], [0.381, 4.273, 19.702], [8.483, 7.932, 8.436], [4.426, 3.199, 11.783], [4.455, 5.193, 5.941], [5.246, 6.572, 5.578], [1.819, 4.564, 6.305], [4.793, 1.552, 11.889], [4.248, 5.209, 7.599], [2.929, 4.159, 12.289], [0.669, 3.722, 10.448], [7.673, 10.238, 17.256], [0.366, 2.313, 11.221], [0.328, 7.123, 8.901], [3.858, 8.433, 16.369], [8.249, 8.218, 11.104], [2.196, 4.118, 10.854], [0.644, 3.569, 8.81], [4.739, 2.2, 7.655], [10.146, 8.079, 6.527], [4.772, 8.794, 6.916], [6.165, 0.776, 14.631], [6.522, 4.073, 7.99], [7.016, 1.912, 6.377], [3.622, 9.763, 9.095], [6.17, 6.789, 8.037], [6.015, 1.203, 10.948], [5.922, 2.996, 6.899], [5.887, 7.631, 6.663], [7.354, 0.575, 10.301], [8.675, 8.676, 7.011], [2.186, 3.89, 13.615], [8.685, 10.321, 7.06], [0.098, 0.157, 12.653], [0.257, 4.085, 6.202], [2.465, 3.141, 6.826], [5.155, 0.406, 15.849], [2.119, 8.528, 7.345], [7.323, 1.287, 8.826], [10.026, 3.853, 7.656], [3.101, 0.407, 6.759], [5.366, 3.873, 5.639], [5.275, 4.74, 11.614], [0.922, 7.451, 7.408], [9.834, 1.481, 12.127], [9.725, 7.015, 13.943], [9.201, 5.213, 8.056], [2.17, 1.169, 17.564], [6.611, 4.622, 12.402], [3.167, 1.871, 7.507], [7.318, 8.254, 6.173], [9.741, 2.422, 23.232], [8.386, 9.425, 24.693], [3.136, 5.921, 24.703], [8.386, 5.921, 24.694], [9.754, 5.92, 23.226], [7.085, 4.169, 24.332], [9.754, 9.423, 23.224], [9.528, 6.11, 21.092], [2.294, 2.696, 16.979], [4.289, 9.454, 21.147], [1.839, 7.671, 24.333], [7.091, 7.672, 24.324], [9.624, 2.357, 21.183], [8.328, 0.685, 22.743], [5.936, 2.424, 24.761], [0.316, 0.821, 20.354], [7.292, 7.445, 20.765], [3.078, 4.164, 22.752], [0.69, 1.122, 18.306], [1.831, 0.673, 24.34], [1.65, 8.107, 15.252], [1.728, 6.635, 20.436], [3.38, 4.238, 19.216], [1.942, 0.065, 16.397], [1.948, 7.698, 17.238], [0.684, 2.422, 24.762], [5.607, 4.169, 22.948], [5.467, 4.094, 20.261], [3.484, 0.742, 20.529], [4.502, 5.922, 23.23], [0.358, 4.169, 22.95], [5.946, 5.927, 24.752], [2.184, 5.722, 17.124], [7.052, 5.366, 20.532], [3.09, 7.674, 22.748], [5.606, 0.676, 22.948], [4.49, 2.423, 23.239], [3.198, 8.167, 18.71], [3.644, 7.604, 20.525], [0.367, 8.656, 18.266], [5.947, 9.42, 24.754], [5.962, 0.652, 19.376], [5.617, 7.673, 22.936], [8.92, 0.646, 19.321], [7.084, 0.674, 24.331], [4.311, 5.727, 21.138], [4.501, 9.423, 23.232], [8.297, 8.514, 14.502], [3.127, 2.424, 24.721], [0.013, 7.754, 20.115], [8.328, 4.163, 22.744], [8.827, 4.153, 20.449], [0.694, 5.925, 24.757], [9.953, 9.409, 21.102], [3.135, 9.425, 24.704], [7.126, 2.8, 20.432], [0.358, 0.676, 22.949], [3.077, 0.685, 22.753], [2.074, 4.296, 20.666], [8.638, 3.892, 18.442], [1.833, 4.169, 24.339], [8.378, 2.424, 24.712], [8.547, 7.635, 19.218], [0.368, 7.672, 22.939], [1.865, 2.215, 20.692], [8.341, 7.674, 22.739], [7.486, 0.701, 20.724], [9.624, 10.314, 17.238], [7.08, 9.359, 21.125], [0.694, 9.419, 24.755], [3.446, 0.818, 18.483], [9.429, 1.757, 16.246], [7.345, 7.574, 15.898], [3.219, 9.759, 14.942], [8.064, 6.288, 17.464], [1.604, 8.477, 12.462], [7.147, 2.092, 17.836], [3.968, 5.46, 12.274], [5.606, 7.573, 19.659], [5.408, 5.209, 10.086], [7.704, 7.814, 12.559], [10.081, 6.244, 17.124], [8.911, 4.094, 15.195], [5.699, 3.865, 18.283], [1.273, 6.811, 13.715], [3.782, 4.267, 17.121], [9.688, 9.446, 15.512], [5.484, 9.296, 17.92], [1.845, 10.083, 20.442], [8.724, 5.23, 12.776], [0.169, 4.04, 17.25], [4.489, 2.496, 21.141]]}, "structure_after_r2SCAN": {"cell_angstrom": [10.5, 10.5, 30.0], "elements": "O Si O O O O Si O O O Si O O O Si O O Si O Si O Si O O O Si O Si Si O Si Si O O O O Si O O O O O Si O O O O O Si Si Si Si O O O O O O O O Si O O Si Si Si O O Si O Si O Hf O O O Hf Hf Hf O O O Hf Hf O O O Hf Hf O O Hf O O O O Hf O O Hf Hf Hf O O O O O O Hf O Hf O O O O O Hf O Hf Hf O Hf O Hf O O O O O O Hf O Hf O O O O O Hf Hf O O O O O Bi Bi O La O O O O O O O Bi Bi O La O La La O", "tags": "10101111011001011011101010001011110111000010000100101010010000010110110022222221112212211212111112211222112221112121212121212121221122121211121111111111111111111111", "positions_angstrom": [[7.221, 10.296, 13.862], [9.276, 6.598, 8.955], [1.329, 10.114, 10.289], [2.996, 5.014, 5.238], [8.619, 1.102, 11.11], [7.308, 9.452, 10.354], [8.828, 2.653, 14.792], [7.218, 2.234, 14.92], [1.563, 6.036, 6.969], [10.037, 4.738, 10.987], [0.598, 9.418, 11.556], [9.256, 2.443, 7.522], [2.486, 1.594, 8.962], [5.168, 1.431, 13.336], [8.118, 1.306, 7.411], [9.725, 8.767, 11.043], [8.42, 6.692, 10.386], [5.619, 5.34, 8.509], [3.468, 0.784, 11.331], [2.724, 0.323, 9.943], [9.35, 2.314, 13.293], [3.418, 9.474, 7.492], [0.614, 4.497, 19.424], [8.483, 7.932, 8.436], [4.368, 3.233, 11.639], [4.455, 5.193, 5.941], [5.246, 6.572, 5.578], [1.819, 4.564, 6.305], [4.775, 1.612, 11.802], [4.248, 5.209, 7.599], [2.906, 4.185, 12.256], [0.639, 3.733, 10.437], [7.848, 10.461, 17.01], [0.439, 2.276, 11.136], [0.328, 7.123, 8.901], [4.053, 8.568, 16.023], [8.195, 8.242, 11.044], [2.125, 4.247, 10.849], [0.644, 3.569, 8.81], [4.739, 2.2, 7.655], [10.146, 8.079, 6.527], [4.772, 8.794, 6.916], [6.286, 0.94, 14.462], [6.522, 4.073, 7.99], [7.016, 1.912, 6.377], [3.622, 9.763, 9.095], [6.17, 6.789, 8.037], [6.004, 1.241, 10.887], [5.922, 2.996, 6.899], [5.887, 7.631, 6.663], [7.344, 0.582, 10.288], [8.675, 8.676, 7.011], [2.214, 3.811, 13.579], [8.685, 10.321, 7.06], [0.131, 0.122, 12.565], [0.257, 4.085, 6.202], [2.465, 3.141, 6.826], [5.304, 0.534, 15.674], [2.119, 8.528, 7.345], [7.323, 1.287, 8.826], [10.026, 3.853, 7.656], [3.101, 0.407, 6.759], [5.366, 3.873, 5.639], [5.246, 4.751, 11.598], [0.922, 7.451, 7.408], [9.889, 1.458, 12.035], [9.751, 7.19, 13.784], [9.201, 5.213, 8.056], [2.377, 1.41, 17.272], [6.573, 4.588, 12.388], [3.167, 1.871, 7.507], [7.318, 8.254, 6.173], [10.0, 2.633, 22.941], [8.645, 9.637, 24.402], [3.394, 6.133, 24.412], [8.644, 6.133, 24.403], [10.012, 6.132, 22.934], [7.343, 4.381, 24.041], [10.012, 9.634, 22.933], [9.768, 6.327, 20.799], [2.477, 2.943, 16.71], [4.542, 9.66, 20.868], [2.098, 7.883, 24.042], [7.349, 7.884, 24.033], [9.882, 2.572, 20.894], [8.586, 0.897, 22.451], [6.195, 2.635, 24.47], [0.567, 1.02, 20.073], [7.556, 7.647, 20.5], [3.336, 4.376, 22.46], [0.907, 1.328, 18.028], [2.09, 0.885, 24.049], [1.744, 8.381, 15.054], [1.986, 6.904, 20.087], [3.584, 4.486, 18.92], [2.163, 0.302, 16.108], [2.232, 7.952, 17.006], [0.942, 2.633, 24.471], [5.865, 4.381, 22.657], [5.696, 4.322, 19.985], [3.768, 0.944, 20.212], [4.76, 6.134, 22.939], [0.616, 4.381, 22.658], [6.204, 6.138, 24.461], [2.353, 5.981, 16.817], [7.294, 5.571, 20.259], [3.349, 7.886, 22.457], [5.864, 0.887, 22.657], [4.748, 2.635, 22.948], [3.516, 8.449, 18.425], [3.914, 7.825, 20.236], [0.605, 8.846, 17.992], [6.206, 9.632, 24.463], [6.131, 0.824, 19.162], [5.875, 7.885, 22.645], [9.128, 0.824, 19.067], [7.343, 0.886, 24.04], [4.553, 5.936, 20.854], [4.76, 9.635, 22.941], [8.367, 8.693, 14.379], [3.386, 2.636, 24.43], [0.262, 7.957, 19.835], [8.587, 4.374, 22.452], [9.068, 4.349, 20.183], [0.953, 6.137, 24.465], [10.204, 9.61, 20.817], [3.394, 9.636, 24.413], [7.342, 2.993, 20.152], [0.616, 0.888, 22.658], [3.335, 0.897, 22.462], [2.31, 4.45, 20.393], [8.822, 4.107, 18.191], [2.091, 4.38, 24.048], [8.636, 2.635, 24.42], [8.767, 7.835, 18.917], [0.627, 7.884, 22.648], [2.113, 2.421, 20.397], [8.6, 7.886, 22.448], [7.692, 0.876, 20.469], [9.801, 10.507, 17.021], [7.3, 9.546, 20.893], [0.952, 9.631, 24.464], [3.654, 1.088, 18.188], [9.57, 1.956, 16.067], [7.376, 7.838, 15.807], [3.371, 9.931, 14.649], [8.151, 6.425, 17.288], [1.61, 8.4, 12.258], [7.309, 2.29, 17.63], [3.958, 5.472, 12.284], [5.869, 7.749, 19.388], [5.394, 5.255, 10.081], [7.644, 7.854, 12.499], [10.113, 6.379, 16.76], [8.985, 4.244, 14.944], [5.894, 4.105, 18.001], [1.299, 6.918, 13.708], [3.957, 4.509, 16.834], [9.799, 9.632, 15.3], [5.742, 9.425, 17.586], [2.106, 10.308, 20.142], [8.674, 5.359, 12.704], [0.33, 4.25, 16.981], [4.71, 2.732, 20.848]]}, "run_times": ["melt and quench of 2 cells with the learned potential PET-MAD, 64 runs (164 atoms): 2,328 to 7,603 s each on 4 vCPUs (AMD EPYC, Intel Xeon).", "r²SCAN relaxation, 128 runs (164 atoms): 131 to 1,027 s each on 16 vCPUs (AMD EPYC, Intel Xeon).", "HSE06 single point, 4 runs (164 atoms): 417 to 1,067 s each on 16 vCPUs (AMD EPYC, Intel Xeon)."]}